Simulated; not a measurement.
{"step": "SiI4* → SiI3* + I*", "face": "NiSi₂(111)", "about": "Part of a network of reactions for the thermal atomic layer deposition of NiSi2 on itself. The slab was cut from the crystal at rev-vdW-DF2's lattice (a = 5.437 Å), and is 10.9 Å thick, with its lowest 50% of atoms held and Si outermost. In rev-vdW-DF2 it had the lowest surface energy of 18 endings of 9 low-index faces that aren't polar, each in its smallest cell, at chemical potentials midway between those of the film's equilibria with its two neighbouring solids. In rev-vdW-DF2's tests of this slab with Cl, CO and an adatom, a finer k-mesh than the energies' moved an energy of adsorption by up to 0.02 eV (2.5%), a wider cell (where the site was the same) by 0.009 eV (1.1%), and more held layers by 0.01 eV (1.2%), where the percentages are of those energies' mean size.", "method": "Plane-wave PAW DFT in our DFT code. rev-vdW-DF2 made the structures and vibrations, from starts that learned potentials proposed, and r²SCAN+rVV10, optB88-vdW and RPBE are single points on those structures. optB88-vdW is close kin to rev-vdW-DF2, so their agreement shows little, and RPBE has no dispersion, so it binds large fragments too weakly. A star marks what is adsorbed. Each fragment is alone in its cell on a clean face, where a film that grows is crowded and rough. Energies are electronic, with no zero-point energy unless they say so. The slab is Ni36Si72, with its lowest 54 atoms held, in a cell of 1.15 nm² by 30 Å, with a dipole correction. Its k-mesh is 2×2 shifted for structures and 3×3 shifted for energies, which are extrapolated from a Gaussian smearing of 0.2 eV. Each energy had a search for lower electronic states. rev-vdW-DF2's also tested for a magnet, and the other methods have spin only where it found one. Wavenumbers are with the slab held still, so by the reduced mass the stretch of a bond to one of its atoms is too low, by up to about half where that atom is much the lighter. Reactants and products are each at their lowest found, and apart, from runs that aren't among those timed here. For a metal complex that any cycle doses, a whole silane, H2, O2, O3 and N2O, that is only among the forms in which it lands from the gas. Free molecules and solids were relaxed in rev-vdW-DF2 too, in cells and meshes of their own, and each method has one cutoff for them and the slab. Atoms count as bonded within 1.22 times the sum of their covalent radii plus 0.1 Å, and hollows of different stacking aren't told apart.", "search": "The learned potential PET-MAD began 18 scans and 40 guesses with the bonds half made, and refined the lowest, which it also tried at 24 other places. Another learned potential climbed from 32 copies of the lowest tops. DFT tried 2 of the lowest paths, and a lower one may exist. Moves between sites and conformers are taken to be faster than the step. One calculator jumped between all these structures, which is the likely cause of any warning on its trajectory's energy.", "known_errors": ["Against 15 barriers of small molecules on Ru, Rh, Ir and NiAl, derived from measurements (three are those of functionals that match molecular beams, one of them RPBE), the mean absolute error was 0.41 eV (46% of the mean size) in rev-vdW-DF2, 0.50 (55%) in r²SCAN+rVV10, 0.35 (39%) in optB88-vdW and 0.16 (18%) in RPBE. On average rev-vdW-DF2 put the 7 from the gas 0.56 eV (77%) too low, the 5 splittings on the surface 0.29 eV (31%) too low and the 3 recombinations 0.28 eV (22%) too high. In rev-vdW-DF2, 29 differences between them of over 0.2 eV (0.87 on average) were 58% off, and 86% had the right sign. So rev-vdW-DF2 missed our pass mark (0.2 eV and 25%, with differences under 50% off and 85% right in sign). RPBE met it. Trends between faces are barely tested. No measured case had a halogen, a precursor or a large ligand, or was on Mo or a silicide.", "A random 162 steps were searched again on PET-MAD alone, about three times as hard and from another seed. In rev-vdW-DF2 its top was over 0.1 eV lower (about 14% of a typical barrier) in 24, and that much higher in 11. Only 10 of the lower ones were converged saddles that lead to the products, and those were at most 0.5 eV lower.", "As a test of the program alone, VASP made r²SCAN+rVV10 single points on the same structures for 1099 steps of smaller fragments without spin. Its barriers differed from our DFT code's by a mean 0.004 eV (0.6% of their mean size), and by at most 0.03."], "outcome": "The top is a saddle that was converged on DFT's forces, with a negative curvature along its mode. DFT relaxations from its two sides gave the structures before and after it. Those could stop at 0.05 eV/Å, so either may be a shelf and no true minimum.", "top_above_the_reactants_eV": {"r²SCAN+rVV10": 0.17, "optB88-vdW": 0.11, "RPBE": 0.01}, "top_above_the_free_molecule_eV": {"rev-vdW-DF2": -0.88, "r²SCAN+rVV10": -0.68, "optB88-vdW": -1.06, "RPBE": 0.36, "range": "1.42 eV, 191% of their mean size (0.38 eV without RPBE)", "signs": "differ, but only by RPBE's"}, "rates": {"about": "By transition-state theory, at kT/h over the highest in free energy of the top and the two sides, with no tunnelling, diffusion or count of equivalent paths. Where two fragments meet, a constant is per site, and is to be multiplied by both coverages. The adsorbate's atoms vibrate harmonically on a rigid slab, with imaginary modes and those under 50 cm⁻¹ raised to that, which understates the entropy of what is loosely bound.", "°C": [200, 300, 400], "forward": {"rev-vdW-DF2_zero_point_change_to_the_top_eV": 0.0, "rev-vdW-DF2_prefactor_over_the_top_at_300_°C_per_s": "1.3e+12", "log10_rate_constant_per_s": {"rev-vdW-DF2": [10.6, 10.9, 11.1], "r²SCAN+rVV10": [10.3, 10.6, 10.8], "optB88-vdW": [11.0, 11.2, 11.3], "RPBE": [12.0, 12.0, 12.1], "range": [1.7, 1.4, 1.3], "range_without_RPBE": [0.7, 0.6, 0.5]}}, "backward": {"rev-vdW-DF2_zero_point_change_to_the_top_eV": -0.03, "rev-vdW-DF2_prefactor_over_the_top_at_300_°C_per_s": "5.8e+12", "log10_rate_constant_per_s": {"rev-vdW-DF2": [-0.2, 2.1, 3.7], "r²SCAN+rVV10": [-3.7, -0.8, 1.3], "optB88-vdW": [0.1, 2.4, 3.9], "RPBE": [0.3, 2.5, 4.0], "range": [4.0, 3.3, 2.7], "range_without_RPBE": [3.8, 3.2, 2.6]}}, "from_the_gas": {"about": "Of an ideal gas that is trapped at every collision, and then either leaves or takes this step, on 15 sites a nm².", "collisions_per_site_and_s_at_10_Pa": [3500.0, 3200.0, 2900.0], "log10_chance_per_collision": {"rev-vdW-DF2": [0.0, 0.0, 0.0], "r²SCAN+rVV10": [0.0, 0.0, -0.1], "optB88-vdW": [0.0, 0.0, 0.0], "RPBE": [-8.4, -7.5, -6.9], "range": [8.4, 7.5, 6.9], "range_without_RPBE": [0.0, 0.0, 0.1]}}}, "in_rev-vdW-DF2": {"apart": {"SiI4*": "I to 1 Si (×3)", "I*": "I to 1 Si", "SiI3*": "Si to 1 Si"}, "along_the_path": {"before": {"eV_against_the_top_on_the_structures_mesh": -0.05, "parting_I1–Si2_Å": 3.04, "bonded": "I to 1 Si (×3)"}, "top": {"eV_against_the_top_on_the_structures_mesh": 0.0, "parting_I1–Si2_Å": 3.41, "bonded": "I to 1 Si (×3)"}, "after": {"parting_I1–Si2_Å": 3.58, "bonded": "I to 1 Si (×3)"}}, "at_the_top": {"bonds_to_the_slab_Å": {"I1–Si(s)": [2.58], "I3–Si(s)": [2.73], "I5–Si(s)": [2.73]}, "own_bonds_Å": {"Si2–I3": 2.8, "Si2–I4": 2.53, "Si2–I5": 2.8}, "bader_charge_e": -0.69, "bader_charges_e": {"I1": -0.39, "Si2": 0.76, "I3": -0.32, "I4": -0.43, "I5": -0.32}, "work_function_eV": {"clean": 4.74, "with_it": 5.05}, "largest_move_of_a_slab_atom_Å": 0.08, "wavenumbers_cm-1": "17i 9 21 23 24 35 35 40 67 71 86 108 206 211 312", "structure_Å": "I1 0.00 0.00 2.53; Si2 -2.84 -1.62 3.51; I3 -5.26 -0.50 2.69; I4 -3.37 -1.93 5.95; I5 -3.08 -4.29 2.69; Si(s) -0.69 -0.41 0.08; Si(s) -4.58 -0.43 0.05; Si(s) -2.66 -3.76 0.05"}}, "notes": ["SiI4* is taken as it lands from the gas, with no full bond from its Si to the slab. A form with one may be much lower, and may be the one in which it lands on another face.", "In RPBE the reactant lies above the free molecule at this structure, so that method's rates here mean little."], "run_times": ["a search for a fragment's poses with the learned potential PET-MAD (113 atoms): 582 s on 16 vCPUs (AMD EPYC).", "a search for a step's saddles with the learned potential PET-MAD (113 atoms): 1,767 s on 16 vCPUs (Intel Xeon).", "rev-vdW-DF2 search for a saddle and its ends in our DFT code, with the learned potential PET-MAD choosing the steps, 2 runs (113 atoms): 467 to 1,695 s each on 16 vCPUs (Intel Xeon).", "rev-vdW-DF2 relaxation of a slab in our DFT code (108 atoms): 33 s on 16 vCPUs (AMD EPYC).", "rev-vdW-DF2 single point on a slab in our DFT code, with a search for lower electronic states, 3 runs (108 to 113 atoms): 26 to 545 s each on 16 vCPUs (AMD EPYC, Intel Xeon).", "r²SCAN+rVV10 single point on a slab in our DFT code, with a search for lower electronic states, 2 runs (108 to 113 atoms): 154 to 435 s each on 16 vCPUs (AMD EPYC, Intel Xeon).", "optB88-vdW single point on a slab in our DFT code, with a search for lower electronic states, 2 runs (108 to 113 atoms): 47 to 93 s each on 16 vCPUs (AMD EPYC, Intel Xeon).", "RPBE single point on a slab in our DFT code, with a search for lower electronic states, 2 runs (108 to 113 atoms): 34 to 138 s each on 16 vCPUs (AMD EPYC, Intel Xeon).", "searches for saddles and their ends with a learned potential, and not DFT (113 atoms): 5 s on one shared H100.", "rev-vdW-DF2 force constants of an adsorbate by finite differences in our DFT code (113 atoms): 447 s on 16 vCPUs (AMD EPYC)."]}